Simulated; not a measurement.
{"formula": "Sr8PtSi2O14", "space_group": "C2", "property": "point defect", "of": {"defect": "Al on Si's site"}, "method": {"name": "HSE06 supercell at one k-point, with the atoms held where r²SCAN left them after a search in PBEsol, and corrected for its size", "program": "VASP 6.6.1, with our DFT code for the band gap and the permittivities, and pydefect 0.10.1 for the correction", "known_error": "Only two deep acceptors' levels were checked, which were 0.06 and 0.13 eV deeper than measured; it binds localised holes less deeply than our study in r²SCAN, by up to 2 eV in the widest gaps."}, "notes": ["Charges from +1 to −1 were calculated, in a supercell of 100 atoms whose images lie 10.1 Å apart. There, at one mean-value k-point, away from Γ, VASP relaxed ten defect structures with PBEsol, and then, with r²SCAN, the best at each charge that the defect held. A relaxation stops, often at its first step in the second functional, once it is predicted to gain under 4 meV more in the first or 8 meV in the second, and that gain is counted. One that runs out of steps may have up to 50 meV left. The size correction (after Kumagai and Oba) uses a static permittivity of 12.1 to 19.3 by axis.", "Only the nearest neighbours are listed, so longer bonds may be left out.", "In such a compound of Pt, HSE06's gap may be too wide as well as too narrow, and the levels' depths err with it.", "The remaining notes are on the crystal's structure and ground state.", "In our tests on compounds of Rh, Ir, Pd, Pt or Au with oxygen or a halogen, the gap in r²SCAN was typically 30 to 50% narrower than HSE06's, which may itself be too wide."], "caution": "Some of these results are doubtful; see the notes after them.", "values": {"host_band_gap_eV": 4.03, "stable_charges": [0, -1], "further_charges_may_be_stable": true, "transition_levels": [{"charges": "0/-1", "above_valence_band_eV": null, "below_conduction_band_eV": null}]}, "structure": {"cell": {"a": 18.93, "b": 5.729, "c": 7.183, "beta": 110.54}, "sites": [["Sr", "4c", 0.0225, 0, 0.8007], ["Sr", "4c", 0.0924, 0.4808, 0.4596], ["Sr", "4c", 0.167, 0.5014, 0.9956], ["Sr", "4c", 0.1852, 0.9958, 0.292], ["Pt", "2a", 0, 0.5003, 0], ["Si", "4c", 0.1712, 0.9787, 0.7063], ["O", "4c", 0.0383, 0.5033, 0.7598], ["O", "4c", 0.0802, 0.261, 0.1414], ["O", "4c", 0.0799, 0.7381, 0.1406], ["O", "4c", 0.0874, 0.0205, 0.541], ["O", "4c", 0.1737, 0.0283, 0.9315], ["O", "4c", 0.1974, 0.7086, 0.6965], ["O", "4c", 0.2302, 0.1551, 0.6565]], "relaxed_in": "r²SCAN", "starting_structure": "a calculated one from the Materials Project"}, "ground_state": {"method": "r²SCAN", "program": "our DFT code", "energy_above_hull_meV_per_atom": 3, "magnetic_order": "none"}, "notes_on_the_results": {"notes": ["VASP then ran HSE06 on two of the defect's structures and on the perfect cell, with the atoms held. Those are the states that were stable in r²SCAN or might become so, and the hybrid hasn't tested any other charge. The valence-band top is the perfect cell's highest level, moved by r²SCAN's step from its k-point to the true top, and the gap of 4.0 eV is HSE06's by our DFT code. These values leave out spin–orbit coupling, which narrows the ground state's gap by 0.10 eV.", "As the Fermi level rises through the gap, the defect's charge goes from 0 to −1. (0/−1) isn't settled: at a charge of 0, the study in r²SCAN, with self-interaction taken out, traps its hole, and the hybrid binds it less than that study does, and by under 0.6 eV if at all, on a structure from that study. It isn't known whether the defect can turn positive.", "Counting from the valence-band top, the study from r²SCAN's energies, in the same gap, has (0/−1) at 0.98 eV. That study's energy at a charge of 0 isn't plain r²SCAN's, whose self-interaction tends to spread a carrier. The trapped hole's energy is taken from its orbital, as calculated in the same structure without that carrier.", "At a charge of −1, it has 4 O at 1.75 Å, where Si had 4 O at 1.63 Å.", "With self-interaction taken out, the study in r²SCAN traps a hole 0.98 eV from the valence-band top, at a charge of 0. Methods can differ by half an eV or more on such a carrier, even on one structure.", "These further numbers aren't settled. A state at a charge of 0 isn't counted, since a carrier is bound less than in r²SCAN with its self-interaction taken out. If it is counted, then by HSE06's own states, at 0 and −1, (0/−1) lies 0.54 eV above the valence-band top.", "No starting structure put a second hole into the first one's distortion, so a state with two may lie lower than any here, which would deepen its level or add one."]}, "run_times": {"this_property": ["Our DFT code, r²SCAN single point (25 atoms, 24 k-points): 17 s on 4 vCPUs (AMD EPYC).", "Our DFT code, HSE06 single point with band energies (25 atoms, 36 k-points, bands at 3 k-points): 3.5 min on 16 vCPUs (AMD EPYC).", "Our DFT code, r²SCAN single point with band energies (25 atoms, 48 k-points, bands at 4 k-points): 38 s on 4 vCPUs (AMD EPYC).", "Our DFT code, r²SCAN DFPT Γ-point phonons, permittivity and Born charges with their ground state (25 atoms, 48 k-points, further k-points of its own for the field's response): 2.1 min on 16 vCPUs (AMD EPYC).", "pydefect, finite-size charge corrections, 18 runs: 2 to 4 s each on 4 vCPUs, summing to 46 s.", "Its runs, timed or not, include those on the perfect crystal, and the semilocal search for the defect's structures."]}}